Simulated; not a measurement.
{"formula": "RbAg2SbS4", "space_group": "P3_221", "property": "relaxed structure and ground state", "method": {"name": "r²SCAN0", "program": "dft", "in_general": "The crystal is relaxed with density functional theory in a plane-wave PAW code, using r²SCAN0, a hybrid of r²SCAN with a quarter of exact exchange, with spin. DFT starts from a learned potential's guess (PET-MAD or PET-OMat) where that lies near the starting structure, and from the starting structure too where the guess goes far. A few collinear magnetic orders are tried wherever a moment survives, and the relaxation keeps the starting symmetry unless such an order lowers it. All this is at 0 K, for perfectly ordered crystals, without zero-point energy, spin–orbit coupling, a Hubbard U or long-range dispersion forces. Here r²SCAN relaxes each crystal first and searches its magnetic orders. r²SCAN0 then relaxes it again on a coarser k-mesh, and its energy is corrected to the usual mesh by the change that r²SCAN shows between the two. In HSE06, where we tested it, that leaves an error of about 2 meV per atom in an insulator, and up to 20 in a metal. Where both functionals give a crystal no moments and a gap of over 0.15 eV, and r²SCAN shows that the coarser mesh displaces its structure, that is corrected in the same way.", "caveats": ["Here k is in the reciprocal axes of the conventional cell. r²SCAN0 is meant for wide gaps. In our tests, those that it put under 5 eV were 0.8 eV too wide on average."]}, "values": {"volume_Å3_per_atom": 26.89, "density_g_per_cm3": 4.26, "formation_energy_eV_per_atom": -0.565, "band_gap_eV": 2.83, "least_direct_gap_eV": 2.95, "magnetic_order": "none"}, "structure": {"cell": {"a": 6.67, "c": 16.748}, "sites": [["Rb", "3a", 0.443, 0, "2/3"], ["Ag", "6c", 0.0901, 0.3917, 0.5732], ["Sb", "3b", 0.2799, 0, "1/6"], ["S", "6c", 0.0223, 0.4964, 0.9456], ["S", "6c", 0.0879, 0.76, 0.5073]], "relaxed_in": "r²SCAN0", "starting_structure": "a measured one from the Crystallography Open Database", "before_relaxation": {"space_group": "P3_221", "cell": {"a": 6.63, "c": 16.7}, "sites": [["Rb", "3a", 0.443, 0, "2/3"], ["Ag", "6c", 0.0979, 0.3807, 0.5705], ["Sb", "3b", 0.2782, 0, "1/6"], ["S", "6c", 0.0198, 0.4934, 0.9467], ["S", "6c", 0.0924, 0.7598, 0.5079]]}}, "measured": ["Measured at an unlisted temperature: a = 6.630 Å and c = 16.700 Å (Schimek et al., Journal of Solid State Chemistry, 1996; COD 1509707). The relaxed volume is 1.5% larger. In the measured cell, the relaxed fractional coordinates put every atom within 0.12 Å of its measured place."], "notes_on_the_results": {"notes": ["Relaxed RbAg₂SbS₄: space group P3_221, 24 atoms in the primitive cell, 26.89 Å³ per atom, 4.26 g/cm³", "Neighbours: Rb has 8 S at 3.39 to 3.50 Å. Ag has 4 S at 2.51 to 2.72 Å [AgS₄, with angles of 93 to 142°]. Sb has 4 S at 2.33 Å [SbS₄ tetrahedron]. S1 has 1 Sb at 2.33 Å, 2 Ag at 2.52 and 2.72 Å and 2 Rb at 3.45 and 3.50 Å. S2 has 1 Sb at 2.33 Å, 2 Ag at 2.51 and 2.70 Å and 2 Rb at 3.39 and 3.47 Å. The shortest Ag–Sb distance is 3.84 Å and Rb–Ag 3.86 Å.", "DFT ends in this structure both from the starting structure and from a learned potential's guess. Those two relaxations were in r²SCAN, from whose result r²SCAN0 went on.", "Formation energy: −0.565 eV per atom, from bcc Rb (space group Im-3m), fcc Ag (space group Fm-3m), rhombohedral Sb (space group R-3m) and orthorhombic S₈ (space group Fddd).", "Magnetism: no moments.", "r²SCAN had relaxed the crystal to 26.89 Å³ per atom.", "Band gap (r²SCAN0): 2.83 eV, indirect, from A to Γ. At their nearest, the two edges' k-points lie 0.19 Å⁻¹ apart. The least direct gap is 2.95 eV, at a point near k = (0, 0, 0.17). On this structure r²SCAN's gap is 1.22 eV, and its least direct gap is 1.35 eV. Here k is in the reciprocal axes of the conventional cell. r²SCAN0 is meant for wide gaps. In our tests, those that it put under 5 eV were 0.8 eV too wide on average."]}, "run_times": {"this_calculation": ["r²SCAN single point, 2 runs (24 atoms, 36 k-points, spin-polarised): 10 to 13 s each on 16 vCPUs (AMD EPYC).", "r²SCAN single point, 3 runs (24 atoms): from 15 s (9 k-points) to 52 s (72 k-points) on 4 vCPUs (AMD EPYC), summing to 92 s.", "r²SCAN relaxation (24 atoms, 36 k-points, 5 steps): 12 s on 16 vCPUs (AMD EPYC).", "r²SCAN relaxation (24 atoms, 9 k-points, 4 steps): 12 s on 4 vCPUs (AMD EPYC).", "r²SCAN0 relaxation (24 atoms, 9 k-points, 5 steps): 60 s on 16 vCPUs (AMD EPYC).", "r²SCAN single point with band energies (24 atoms, 36 k-points, bands at 14 k-points): 14 s on 16 vCPUs (AMD EPYC).", "r²SCAN single point with band energies (24 atoms, 36 k-points, bands at 6 k-points): 36 s on 4 vCPUs (AMD EPYC).", "r²SCAN0 single point with band energies (24 atoms, 36 k-points, bands at 2 k-points): 66 s on 32 vCPUs (AMD EPYC).", "Together these used 74 vCPU-minutes."]}}